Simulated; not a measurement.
{"material": "NbGa₃ on AlN(10-10)", "family": "contacts to nitride semiconductors", "design": {"semiconductor": "AlN", "face": "(10-10)", "contact": "NbGa3"}, "name": "NbGa₃ on AlN(10-10)", "semiconductor": "AlN", "semiconductor_face": "(10-10)", "contact": "NbGa3", "contact_structure": "relaxed from COD 8107412", "contact_space_group": "I4/mmm", "spin": "none, so any magnetic order is left out", "terminating_element": null, "segregated_element": null, "method": "Periodic cells of alternating semiconductor and contact, each with two interfaces and its own orientation of the contact, which takes the strain. The learned potential PET-MAD chose each cell's endings and arrangement. Our DFT code then relaxed all but the semiconductor's middle in r²SCAN (PAW, 480 eV). A barrier joins r²SCAN's Fermi level to the bulk's HSE06 band edges through the electrostatic potential in that middle, with spin–orbit coupling in the valence edge. It and the interface energy are means of the cell's two interfaces. The interface energy is against the bulk semiconductor and the strained contact, whose strain energy is the learned potential's, at the chemical potentials given, which are in the middle of any range that is left free, and against the pure element for any added atoms. That with no reservoir has each cell at the potentials that favour it least, of those that the two crystals allow. A relaxation has settled once its forces are under 0.12 eV/Å and the next step promises under 0.03 eV, or once they are under 0.35 eV/Å and two steps have gained under 0.03 eV.", "check_against_measurements": {"summary": "This method failed its comparison with measurements on such contacts. Against published electron barriers of 13 contacts on GaN and AlN, it was 1.16 eV off (root mean square), though studies of n-type and p-type layers differ by more than that among themselves. Within one study, the difference between two contacts was 1.00 eV off, which is worse than the 0.42 eV of predicting none. AlGaN₂, BN, most compounds and interface energies are unchecked. That comparison came before the search was made to favour stoichiometric faces, and a rerun of most of its cases was still worse than predicting none. The calculated gaps of GaN and AlN are 3.15 and 5.61 eV, against a measured 3.43 (Liu et al., MRS Proceedings) and 6.02 (Physical Review B 82, 075208, 2010). So these values are this method's, and aren't known to be a real contact's.", "properties": {}}, "notes": ["with one cell, the barrier is that of the arrangement found, and another search could give a different one", "every interface is clean and at 0 K; the search lets the outer 3 to 4 Å of each crystal mix, which for a reactive metal can take up most or all of the contact, as that may be only 11 Å thick", "the search is short and can miss the lowest arrangement, and the barriers have no image lowering or band bending", "the k-mesh is shifted to leave out the zone's centre, so states at a band's very edge aren't sampled; a negative barrier means that the Fermi level lies in the band, and its size is rough", "VASP supplied the band edges' small steps from the k-mesh to the true extrema, and the spin–orbit shift", "in choosing the cells, any more or less N than a stoichiometric face has was priced at whichever end of the semiconductor's range of chemical potentials favours it least"], "electron_barrier_eV": 2.15, "hole_barrier_eV": 3.46, "hse06_band_gap_eV": 5.61, "interface_energy_J_per_m2": 2.36, "interface_energy_with_no_reservoir_J_per_m2": 2.61, "values_are": "means over the cells", "cells_without_a_result": 0, "barrier_standard_error_eV": 0.27, "barrier_standard_error_is": "from the 0.27 eV by which such a contact's cells usually scatter", "chemical_potentials_against_the_elements_eV": {"Al": -1.63, "N": -1.63, "Nb": -0.69, "Ga": -0.23}, "cells": [{"contact_face": "(110)", "contact_strains_percent": [3.2, -4.0], "area_angstrom2": 46.3, "formula": "Al54Ga30N54Nb8", "electron_barrier_eV": 2.15, "hole_barrier_eV": 3.46, "interface_energy_J_per_m2": 2.36, "k_mesh": [6, 4, 1], "largest_force_eV_per_angstrom": 0.109, "relaxation_settled": true, "thickest_mixed_layer_angstrom": 0.0, "contact_atoms": 38, "contact_atoms_over_3.6_angstrom_from_the_semiconductors": 26, "structure_from_the_learned_potential": {"lattice_angstrom": [[0.0, 4.974, 0.0], [-9.318, 0.0, 0.0], [-2.31, -1.255, 37.866]], "species": ["Nb", "Ga", "Nb", "Ga", "Ga", "Ga", "Ga", "Ga", "Ga", "Al", "N", "Al", "N", "Al", "N", "N", "Al", "N", "Al", "N", "Al", "Al", "N", "N", "Al", "Al", "N", "N", "N", "N", "Al", "Al", "Al", "Al", "N", "Al", "N", "Al", "N", "Al", "N", "Al", "N", "Al", "N", "Al", "N", "Al", "N", "Al", "N", "Al", "N", "Al", "N", "Al", "N", "Al", "N", "Al", "N", "Al", "N", "Al", "N", "Al", "N", "Al", "N", "Al", "N", "Al", "N", "Al", "N", "Al", "N", "Al", "N", "Al", "N", "Al", "N", "Al", "N", "Al", "N", "Al", "N", "Al", "N", "Al", "N", "Al", "Al", "Al", "N", "N", "N", "Al", "N", "N", "Al", "N", "Al", "Al", "N", "Al", "N", "Al", "N", "N", "Al", "N", "Al", "N", "Al", "Ga", "Ga", "Ga", "Ga", "Ga", "Ga", "Nb", "Ga", "Nb", "Ga", "Ga", "Ga", "Ga", "Ga", "Ga", "Nb", "Nb", "Ga", "Ga", "Ga", "Ga", "Ga", "Ga", "Nb", "Nb", "Ga", "Ga", "Ga", "Ga"], "cartesian_positions_angstrom": [[-4.923, 3.243, -15.125], [-7.446, 2.224, -14.841], [-0.338, 0.794, -14.825], [-2.519, 4.324, -14.65], [-4.761, 0.503, -13.645], [-7.46, 4.877, -13.554], [-0.267, 3.056, -13.256], [-2.953, 2.225, -13.16], [-5.926, 2.692, -12.868], [-9.301, 4.975, -11.223], [-3.107, 3.067, -11.27], [-3.148, 4.954, -11.238], [-0.012, 3.118, -11.235], [-6.217, 4.986, -11.13], [-6.186, 3.088, -11.06], [-1.562, 0.602, -10.405], [-1.556, 2.501, -10.358], [-7.793, 0.62, -10.312], [-7.801, 2.503, -10.31], [-4.648, 0.588, -10.274], [-4.605, 2.476, -10.254], [-1.557, 4.975, -8.538], [-1.556, 3.077, -8.565], [-7.775, 3.087, -8.531], [-7.776, 4.98, -8.49], [-4.652, 4.968, -8.469], [-4.643, 3.079, -8.498], [-0.018, 0.599, -7.641], [-3.091, 0.596, -7.631], [-6.218, 0.596, -7.625], [-0.01, 2.499, -7.624], [-6.217, 2.495, -7.614], [-3.09, 2.493, -7.608], [-6.213, 0.011, -5.814], [-6.213, 3.088, -5.837], [-3.101, 0.011, -5.817], [-3.101, 3.087, -5.835], [-0.004, 0.014, -5.823], [-0.003, 3.088, -5.843], [-7.765, 2.501, -4.931], [-7.765, 0.602, -4.931], [-4.659, 2.501, -4.931], [-4.659, 0.602, -4.931], [-1.553, 2.501, -4.931], [-1.553, 0.602, -4.931], [-4.659, 0.014, -3.138], [-4.659, 3.089, -3.138], [-1.553, 0.014, -3.138], [-1.553, 3.089, -3.138], [-7.765, 0.014, -3.138], [-7.765, 3.089, -3.138], [-6.212, 2.501, -2.242], [-6.212, 0.602, -2.242], [-3.106, 2.501, -2.242], [-3.106, 0.602, -2.242], [0.0, 2.501, -2.242], [0.0, 0.602, -2.242], [-3.106, 0.014, -0.448], [-3.106, 3.089, -0.448], [0.0, 0.014, -0.448], [0.0, 3.089, -0.448], [-6.212, 0.014, -0.448], [-6.212, 3.089, -0.448], [-4.659, 2.501, 0.448], [-4.659, 0.602, 0.448], [-1.553, 2.501, 0.448], [-1.553, 0.602, 0.448], [-7.765, 2.501, 0.448], [-7.765, 0.602, 0.448], [-1.553, 0.014, 2.242], [-1.553, 3.089, 2.242], [-7.765, 0.014, 2.242], [-7.765, 3.089, 2.242], [-4.659, 0.014, 2.242], [-4.659, 3.089, 2.242], [-3.106, 2.501, 3.138], [-3.106, 0.602, 3.138], [0.0, 2.501, 3.138], [0.0, 0.602, 3.138], [-6.212, 2.501, 3.138], [-6.212, 0.602, 3.138], [0.0, 0.014, 4.931], [0.0, 3.089, 4.931], [-6.212, 0.014, 4.931], [-6.212, 3.089, 4.931], [-3.106, 0.014, 4.931], [-3.106, 3.089, 4.931], [-1.555, 2.499, 5.814], [-1.555, 0.602, 5.837], [-7.759, 2.499, 5.817], [-7.76, 0.602, 5.835], [-4.662, 2.502, 5.823], [-4.662, 0.602, 5.843], [-7.747, 4.981, 7.608], [-1.557, 4.983, 7.613], [-4.667, 4.987, 7.622], [-1.557, 3.084, 7.625], [-7.746, 3.084, 7.631], [-4.674, 3.088, 7.641], [-9.309, 2.483, 8.468], [-9.301, 0.595, 8.496], [-3.116, 0.602, 8.53], [-3.115, 2.495, 8.492], [-6.212, 0.592, 8.564], [-6.212, 2.49, 8.538], [-9.263, 4.966, 10.252], [-9.303, 3.078, 10.272], [-3.141, 4.991, 10.308], [-3.129, 3.107, 10.315], [-6.21, 4.988, 10.357], [-6.214, 3.089, 10.406], [-1.528, 0.604, 11.058], [-1.552, 2.503, 11.132], [-4.666, 0.631, 11.24], [-7.803, 2.472, 11.238], [-7.763, 0.585, 11.262], [-4.636, 2.49, 11.231], [-1.29, 0.192, 12.863], [-7.616, 4.71, 13.138], [-4.908, 0.549, 13.263], [-2.78, 2.365, 13.582], [-0.105, 3.002, 13.635], [-7.156, 1.821, 14.602], [-4.974, 3.258, 14.848], [-2.765, 4.687, 14.894], [-0.256, 0.758, 15.103], [-0.25, 3.266, 16.259], [-4.97, 0.777, 16.222], [-2.59, 2.065, 16.276], [-7.248, 4.445, 16.17], [-4.919, 3.251, 17.549], [-0.263, 0.77, 17.708], [-2.586, 4.514, 17.643], [-7.256, 1.997, 17.495], [-2.601, 2.025, 18.963], [-7.237, 4.478, 18.83], [-4.912, 0.756, 18.942], [-0.272, 3.27, 18.986], [-7.247, 1.981, 20.121], [-2.62, 4.509, 20.352], [-4.94, 3.24, 20.257], [-0.283, 0.79, 20.326], [-4.922, 0.716, 21.639], [-0.263, 3.312, 21.64], [-7.228, 4.492, 21.58], [-2.65, 2.038, 21.662]]}, "structure_relaxed_in_r2scan": {"lattice_angstrom": [[0.0, 4.974, 0.0], [-9.318, 0.0, 0.0], [-2.343, -1.246, 37.87]], "species": ["Nb", "Ga", "Nb", "Ga", "Ga", "Ga", "Ga", "Ga", "Ga", "Al", "N", "Al", "N", "Al", "N", "N", "Al", "N", "Al", "N", "Al", "Al", "N", "N", "Al", "Al", "N", "N", "N", "N", "Al", "Al", "Al", "Al", "N", "Al", "N", "Al", "N", "Al", "N", "Al", "N", "Al", "N", "Al", "N", "Al", "N", "Al", "N", "Al", "N", "Al", "N", "Al", "N", "Al", "N", "Al", "N", "Al", "N", "Al", "N", "Al", "N", "Al", "N", "Al", "N", "Al", "N", "Al", "N", "Al", "N", "Al", "N", "Al", "N", "Al", "N", "Al", "N", "Al", "N", "Al", "N", "Al", "N", "Al", "N", "Al", "Al", "Al", "N", "N", "N", "Al", "N", "N", "Al", "N", "Al", "Al", "N", "Al", "N", "Al", "N", "N", "Al", "N", "Al", "N", "Al", "Ga", "Ga", "Ga", "Ga", "Ga", "Ga", "Nb", "Ga", "Nb", "Ga", "Ga", "Ga", "Ga", "Ga", "Ga", "Nb", "Nb", "Ga", "Ga", "Ga", "Ga", "Ga", "Ga", "Nb", "Nb", "Ga", "Ga", "Ga", "Ga"], "cartesian_positions_angstrom": [[-4.85, 3.2, -15.121], [-7.358, 2.169, -14.844], [-0.291, 0.79, -14.853], [-2.506, 4.362, -14.669], [-4.784, 0.494, -13.598], [-7.497, 4.865, -13.488], [-0.251, 3.029, -13.277], [-2.918, 2.188, -13.183], [-5.906, 2.863, -12.873], [-9.31, 4.988, -11.248], [-3.098, 3.086, -11.264], [-3.168, 4.975, -11.275], [-0.003, 3.126, -11.222], [-6.23, 5.0, -11.144], [-6.172, 3.1, -11.026], [-1.572, 0.607, -10.401], [-1.553, 2.51, -10.373], [-7.8, 0.631, -10.299], [-7.797, 2.514, -10.314], [-4.657, 0.599, -10.263], [-4.593, 2.483, -10.263], [-1.559, 4.986, -8.563], [-1.555, 3.084, -8.556], [-7.775, 3.095, -8.515], [-7.78, 4.988, -8.504], [-4.654, 4.976, -8.484], [-4.637, 3.085, -8.485], [-0.02, 0.604, -7.634], [-3.09, 0.6, -7.625], [-6.22, 0.6, -7.618], [-0.011, 2.504, -7.63], [-6.214, 2.5, -7.622], [-3.086, 2.497, -7.613], [-6.214, 0.013, -5.822], [-6.213, 3.089, -5.829], [-3.1, 0.013, -5.827], [-3.101, 3.089, -5.826], [-0.005, 0.015, -5.832], [-0.003, 3.088, -5.835], [-7.765, 2.501, -4.931], [-7.765, 0.602, -4.931], [-4.659, 2.501, -4.931], [-4.659, 0.602, -4.931], [-1.553, 2.501, -4.931], [-1.553, 0.602, -4.931], [-4.659, 0.014, -3.138], [-4.659, 3.089, -3.138], [-1.553, 0.014, -3.138], [-1.553, 3.089, -3.138], [-7.765, 0.014, -3.138], [-7.765, 3.089, -3.138], [-6.212, 2.501, -2.242], [-6.212, 0.602, -2.242], [-3.106, 2.501, -2.242], [-3.106, 0.602, -2.242], [0.0, 2.501, -2.242], [0.0, 0.602, -2.242], [-3.106, 0.014, -0.448], [-3.106, 3.089, -0.448], [0.0, 0.014, -0.448], [0.0, 3.089, -0.448], [-6.212, 0.014, -0.448], [-6.212, 3.089, -0.448], [-4.659, 2.501, 0.448], [-4.659, 0.602, 0.448], [-1.553, 2.501, 0.448], [-1.553, 0.602, 0.448], [-7.765, 2.501, 0.448], [-7.765, 0.602, 0.448], [-1.553, 0.014, 2.242], [-1.553, 3.089, 2.242], [-7.765, 0.014, 2.242], [-7.765, 3.089, 2.242], [-4.659, 0.014, 2.242], [-4.659, 3.089, 2.242], [-3.106, 2.501, 3.138], [-3.106, 0.602, 3.138], [0.0, 2.501, 3.138], [0.0, 0.602, 3.138], [-6.212, 2.501, 3.138], [-6.212, 0.602, 3.138], [0.0, 0.014, 4.931], [0.0, 3.089, 4.931], [-6.212, 0.014, 4.931], [-6.212, 3.089, 4.931], [-3.106, 0.014, 4.931], [-3.106, 3.089, 4.931], [-1.556, 2.5, 5.822], [-1.554, 0.603, 5.828], [-7.759, 2.501, 5.827], [-7.76, 0.603, 5.825], [-4.664, 2.503, 5.833], [-4.662, 0.602, 5.835], [-7.746, 4.986, 7.613], [-1.556, 4.99, 7.622], [-4.671, 4.993, 7.63], [-1.563, 3.089, 7.618], [-7.749, 3.089, 7.625], [-4.68, 3.093, 7.634], [-9.314, 2.492, 8.482], [-9.297, 0.601, 8.483], [-3.117, 0.61, 8.514], [-3.123, 2.504, 8.505], [-6.214, 0.6, 8.556], [-6.218, 2.502, 8.563], [-9.256, 4.973, 10.262], [-9.318, 3.089, 10.26], [-3.142, 5.004, 10.314], [-3.143, 3.121, 10.302], [-6.212, 5.0, 10.373], [-6.231, 3.098, 10.401], [-1.518, 0.618, 11.024], [-1.572, 2.517, 11.145], [-4.664, 0.643, 11.226], [-7.828, 2.493, 11.272], [-7.76, 0.604, 11.26], [-4.652, 2.504, 11.253], [-1.27, 0.355, 12.871], [-7.596, 4.684, 13.172], [-4.906, 0.528, 13.282], [-2.826, 2.367, 13.503], [-0.143, 2.986, 13.581], [-7.168, 1.882, 14.639], [-4.938, 3.265, 14.859], [-2.693, 4.641, 14.883], [-0.204, 0.727, 15.11], [-0.224, 3.23, 16.241], [-4.942, 0.778, 16.179], [-2.568, 2.05, 16.23], [-7.232, 4.452, 16.195], [-4.902, 3.248, 17.559], [-0.237, 0.76, 17.695], [-2.576, 4.502, 17.607], [-7.219, 1.997, 17.532], [-2.576, 2.016, 18.943], [-7.213, 4.481, 18.871], [-4.887, 0.751, 18.932], [-0.249, 3.264, 18.982], [-7.217, 1.983, 20.16], [-2.59, 4.496, 20.318], [-4.893, 3.24, 20.265], [-0.264, 0.779, 20.326], [-4.911, 0.723, 21.639], [-0.25, 3.3, 21.663], [-7.212, 4.459, 21.612], [-2.625, 2.026, 21.692]]}}], "notes_on_the_results": {"notes": ["the search could add or remove atoms at the chemical potentials given, as if from a reservoir, and the interface energy includes what that gained; had the two crystals been their only source, with pure elements left over, the same cells would give 2.61 J/m², or less if those elements reacted in turn"]}, "run_times": ["structure search with the learned potential PET-MAD (146 atoms): 878 s on 16 vCPUs (AMD EPYC).", "r²SCAN relaxation in our DFT code (146 atoms): 293 s on 16 vCPUs (Intel Xeon).", "r²SCAN single point in our DFT code (146 atoms): 322 s on 16 vCPUs (AMD EPYC)."]}